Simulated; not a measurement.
{"material": "amorphous Si₆₅B₂₇Al₈ oxide", "nominal_atomic_percent": {"Al": 2.83, "B": 9.56, "O": 64.6, "Si": 23.01}, "how_its_cells_were_made": "The learned potential PET-MAD-S 1.6 cooled 6 melts of about 98 atoms (starting temperature 4300 to 4500 K) at 120 K/ps, with its pressure corrected to DFT's, to 45% of their starting temperature, and then to 300 K in a few ps. VASP, in r²SCAN+rVV10 without spin, then relaxed each glass's atoms and volume at 0 K. Springs kept the hot anions from pairing. So fast a quench leaves more disorder than a real glass has, and the composition may really crystallise or unmix.", "caution": "Some of these results are doubtful; see the notes after them.", "cells": 5, "density": {"method": "The volume that VASP's r²SCAN+rVV10 gave after the learned potential's quench.", "known_error": "It was 4% from the measured density (root mean square) in 45 oxide glasses and dense films.", "caution": "Some of these results are doubtful; see the notes after them.", "g_per_cm3": 2.1, "notes_on_the_results": {"caution": ["In cell 4, 11% of the volume lies over 2.2 Å from any atom, where another cell of this glass has 4%. Such holes can put the density, the conductivity and the dielectric constants far under a dense film's."]}}, "thermal_conductivity": {"method": "Calculated by the harmonic theory of Allen and Feldman, in r²SCAN+rVV10 without spin, by our plane-wave PAW DFT code. That relaxed each cell's atoms again at its volume, to 0.003 eV/Å, and found its force constants by perturbation theory, at 500 eV and Γ. They were interpolated to 4×4×4 wavevectors, with the long-ranged forces of the Born charges. A mode's diffusivity sums its couplings to the others by the heat flux, and we gave that sum's delta function a Gaussian's standard deviation of 1.6 to 1.7 meV, which is four spacings of the lower half of the modes. The modes have Bose–Einstein statistics, and the structure is frozen at every temperature. Anharmonicity, the long free paths of sound waves, any electrons' heat and a film's interfaces are left out.", "known_error": "It usually reads low, and it failed its check on films. For about 55 bulk oxide glasses at room temperature, it gave a median 0.8 of the measured value, and 0.65 to 1.1 for eight in ten. About a quarter of those were measured as diffusivities, which we multiplied by our own heat capacities. For 19 oxide and nitride films the median was 0.8 too, but that range was 0.5 to 1.6, and it predicted the changes between one laboratory's films no better than assuming none. In–Zn and In–Ga–Zn oxides read 0.45 to 0.75, and no oxide of Hf or Zr could be checked. Other temperatures are nearly unchecked, and the cold values can be much lower still, as Si₃N₄'s was at 100 K.", "numerical_tests": "In tests on three to fourteen oxide cells each, other k-points, a higher cutoff or HSE06 moved the value at 300 K by under 2%. Twice the atoms moved Al₂O₃'s by 2%, and SiO₂'s by −1 ± 8%. VASP's force constants, with our own sum, agreed within 3% in two cells.", "at_300_k_w_per_m_k": 0.768, "its_standard_error_over_the_cells": 0.02, "by_cell_at_300_k_w_per_m_k": {"1": 0.708, "2": 0.797, "3": 0.787, "4": 0.774, "5": 0.776}, "thermal_diffusivity_at_300_k_mm2_per_s": 0.475, "by_temperature_w_per_m_k": {"100 K": 0.386, "150 K": 0.53, "200 K": 0.634, "250 K": 0.71, "300 K": 0.768, "400 K": 0.85, "500 K": 0.903, "600 K": 0.938}}, "minimum_thermal_conductivity": {"method": "Cahill and Pohl's formula, for comparison, with the speeds of sound from Voigt's averages of VASP's r²SCAN+rVV10 elastic constants. For those a learned potential proposed how the ions follow a strain.", "known_error": "For about 75 oxides and nitrides, the value at 300 K was a median 1.0 times the measured one, and 0.7 to 1.6 for eight in ten. Such cells' Young's moduli average about a fifth under the measured ones, so the speeds are probably a tenth low.", "longitudinal_and_transverse_speeds_km_per_s": [5.25, 3.15], "at_300_k_w_per_m_k": 0.95, "at_high_temperature_w_per_m_k": 1.1}, "thermodynamics": {"method": "Our harmonic sums over the same r²SCAN+rVV10 modes of our DFT code, at constant volume.", "known_error": "They weren't checked against measurements. They leave out anharmonicity, expansion, the glass transition and the configurational entropy.", "heat_capacity_j_per_g_k": {"100 K": 0.281, "150 K": 0.432, "200 K": 0.562, "250 K": 0.673, "300 K": 0.769, "400 K": 0.918, "500 K": 1.02, "600 K": 1.1}, "vibrational_entropy_at_300_k_j_per_k_and_mole_of_atoms": 14.0, "zero_point_energy_mev_per_atom": 110.0}, "vibrations": {"method": "Our sums over the same harmonic r²SCAN+rVV10 modes and Allen–Feldman diffusivities of our DFT code, with the cells pooled. A participation ratio is 1 where all atoms share a mode's energy equally.", "known_error": "They weren't checked against measurements. In four cells of various glasses, VASP's wavenumbers agreed within about 5 cm⁻¹ (root mean square). So small a cell describes the lowest band poorly, and overstates a localised mode's participation ratio.", "columns": ["per cent of the modes", "their mean diffusivity in mm²/s", "per cent of the conductivity at 300 K", "their mean participation ratio at Γ", "per cent of the infrared intensity at Γ, by the Born charges of every cell"], "by_wavenumber_per_cm": {"0 to 100": [7.2, 0.79, 20.6, 0.45, 0.0], "100 to 200": [10.5, 0.686, 25.3, 0.47, 0.2], "200 to 300": [11.0, 0.539, 19.3, 0.45, 0.7], "300 to 400": [12.0, 0.424, 14.9, 0.46, 2.8], "400 to 500": [10.1, 0.321, 8.3, 0.43, 7.3], "500 to 600": [5.6, 0.263, 3.1, 0.35, 3.2], "600 to 700": [7.1, 0.262, 3.2, 0.26, 3.6], "700 to 800": [6.1, 0.304, 2.6, 0.28, 4.1], "800 to 900": [5.8, 0.143, 0.9, 0.2, 6.0], "900 to 1000": [4.3, 0.074, 0.3, 0.14, 7.4], "1000 to 1100": [5.6, 0.136, 0.5, 0.13, 21.2], "1100 to 1200": [6.9, 0.222, 0.7, 0.19, 19.1], "1200 to 1300": [2.3, 0.156, 0.1, 0.12, 4.5], "1300 to 1400": [2.7, 0.176, 0.1, 0.08, 10.0], "1400 to 1500": [2.2, 0.242, 0.1, 0.07, 7.6], "1500 to 1600": [0.5, 0.095, 0.0, 0.03, 2.0], "2000 to 2100": [0.1, 0.016, 0.0, 0.02, 0.4]}}, "dielectric_response": {"method": "Perturbation theory in r²SCAN+rVV10 by our DFT code, on a shifted 2×2×2 mesh, with the ions' part from the harmonic modes at Γ. One soft mode can dominate that part in a cell, so these are medians over every cell.", "known_error": "These weren't themselves checked against measurements. In 356 oxide cells both constants were a median 2% above those of a method in VASP, whose static constant erred by about 25% against measured oxides. That one was 1.6 to 1.8 times too high for five of nine films with much La or Zr, and only 0.4 to 0.6 of the four highest measured constants, those of Nb₂O₅, SrTa₂O₆, LaLuO₃ and a bismuth borate.", "electronic_dielectric_constant": 2.12, "static_dielectric_constant": 3.77, "mean_born_charges_e": {"Al": 2.64, "B": 2.18, "O": -1.58, "Si": 3.22}}, "notes_on_the_results": {"caution": ["In these cells, as last relaxed in r²SCAN+rVV10 by our DFT code, boron has only two neighbours within 2 Å at 1 of 47 sites. The learned potential's fast quench often leaves such atoms, which a real glass needn't have. In r²SCAN+rVV10, cells with them typically have a harmonic mode at 1,800 to 2,100 cm⁻¹, which cells without them lack."], "remarks": ["One melt gave no relaxation. The relaxation stalled."]}, "run_times": ["r²SCAN+rVV10 relaxation, perturbation theory with a field and Allen–Feldman sums in our DFT code, 5 runs (96 to 99 atoms): 345 to 637 s each on 16 vCPUs (AMD EPYC)."]}